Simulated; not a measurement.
{"formula": "Sc8PtAl2", "space_group": "Immm", "property": "relaxed structure and formation energy", "method": {"name": "r²SCAN", "program": "dft", "known_error": "On alloys and other crystals with few anions or none in our tests, it missed measured formation enthalpies by 0.05 eV per atom and volumes by 1.5% on average. Its competing phases and elements may have used any of our builds. Put on one zero, their energies agreed within 0.13 meV per atom in nine of ten, but about one magnetic run in fifty ended in another state."}, "notes": ["The values with spin–orbit coupling rest on a further run, with no atom moved and the spins started along c. All the others leave it out.", "The hull is built from a list of measured and predicted phases of these elements, in the same method. Most of those were relaxed by a learned potential and then loosely by DFT, which in a few left the potential's cell as it was.", "In our tests the cohesive energies of 22 transition metals missed by 0.4 eV per atom on average, and a compound carries its elements' errors in proportion.", "The states at the Fermi level are averaged over about 0.1 eV.", "A label such as Sc1 counts that element's sites, in the structure's order.", "The formation energy is relative to hcp Sc (ferromagnetic in r²SCAN, unlike the real metal; the moments lower that metal by about 40 meV per Sc atom), fcc Pt and fcc Al.", "Our list of phases has no other structure of this formula, so none was compared.", "r²SCAN can give a metal moments that are too large, or that the real one lacks, and can choose the wrong order."], "structure": {"cell": {"a": 4.918, "b": 6.607, "c": 14.651}, "sites": [["Sc", "4g", 0, 0.2566, 0], ["Sc", "4i", 0, 0, 0.186], ["Sc", "8l", 0, 0.2307, 0.3662], ["Pt", "2b", 0, 0.5, 0.5], ["Al", "4j", 0.5, 0, 0.3146]], "relaxed_in": "r²SCAN", "before_relaxation": {"source": "a calculated one from the Alexandria database", "space_group": "C2/m", "cell": {"a": 15.934, "b": 4.897, "c": 6.645, "beta": 113.3}, "sites": [["Sc", "4i", 0.112, 0, 0.4222], ["Sc", "4i", 0.1511, 0, 0.9133], ["Sc", "4i", 0.3105, 0, 0.7596], ["Sc", "4i", 0.4906, 0, 0.2401], ["Pt", "2a", 0, 0, 0], ["Al", "4i", 0.318, 0, 0.3202]]}}, "values": {"formation_energy_eV_per_atom": -0.426, "energy_above_hull_meV_per_atom": 74, "cohesive_energy_eV_per_atom": 4.53, "band_gap_eV": 0.0, "states_at_fermi_level_per_eV_per_atom": 0.63, "unenhanced_sommerfeld_coefficient_mJ_per_K2_per_mol_of_atoms": 1.49, "density_g_per_cm3": 4.25, "volume_Å3_per_atom": 21.64, "magnetic_order": "antiferromagnetic", "kind_of_order_is_decided_in_this_method": true, "net_moment_μB_per_formula_unit": 0.0, "formation_energy_with_spin_orbit_eV_per_atom": -0.426, "band_gap_with_spin_orbit_eV": 0.0, "states_at_fermi_level_with_spin_orbit_per_eV_per_atom": 0.63, "dimensions_of_bonding": 3, "is_polar": false, "nearest_neighbours_Å": {"Sc–Pt": 2.65, "Sc–Al": 2.99, "Sc–Sc": 3.05}, "neighbours": {"Sc1": "2 Pt at 2.99 Å, 8 Sc at 3.15 to 3.39 Å and 2 Al at 3.16 Å", "Sc2": "8 Sc (2 at 3.05, 4 at 3.13 and 2 at 3.21 Å) and 4 Al (2 at 3.10 and 2 at 3.30 Å)", "Sc3": "1 Pt at 2.65 Å, 3 Al (2 at 2.99 and 1 at 3.19 Å) and 7 Sc (6 at 3.05 to 3.15 and 1 at 3.56 Å)", "Pt": "8 Sc (4 at 2.65 and 4 at 2.99 Å) [distorted cube]", "Al": "12 Sc at 2.99 to 3.30 Å [anticuboctahedron]"}, "lowest_mixture_of_other_formulas": [{"formula": "Sc3Al", "space_group": "P6_3/mmc", "share_of_atoms": 0.727, "formation_energy_eV_per_atom": -0.295, "structure_is_from": "the Materials Project"}, {"formula": "Sc2Pt", "space_group": "Pnma", "share_of_atoms": 0.273, "formation_energy_eV_per_atom": -1.047, "structure_is_from": "the Materials Project"}], "energy_above_that_mixture_meV_per_atom": 74}, "notes_on_the_results": {"notes": ["DFT reaches this structure both by itself and after a learned potential has taken the relaxation's first steps. No distortion of lower symmetry was looked for, except any that an order of spins or orbitals brings, so the crystal may be unstable against one.", "The crystal's relaxation began in space group C2/m with 11 atoms in the primitive cell, and ended within 0.03 Å of the higher symmetry of space group Immm."]}, "run_times": {"relaxation_and_ground_state": ["The learned potential PET-MAD, first guess at the structure, which DFT may not use (11 atoms): 22 s on 4 vCPUs (Intel Xeon).", "r²SCAN single point, 3 runs (11 atoms): from 14 s (200 k-points, light settings) to 21 s (48 k-points, spin-polarised) on 4 vCPUs (AMD EPYC), summing to 55 s.", "r²SCAN single point, 20 runs (spin-polarised, light settings): from 12 s (11 atoms, 200 k-points) to 85 s (22 atoms, 120 k-points) on 16 vCPUs, summing to 15 min.", "r²SCAN relaxation, 7 runs: from 17 s (11 atoms, 64 k-points, spin-polarised, 6 steps) to 93 s (22 atoms, 80 k-points, spin-polarised, 7 steps) on 16 vCPUs (AMD EPYC), summing to 5.6 min.", "r²SCAN single point (11 atoms, 200 k-points, spin-polarised, light settings): 2.1 min on 16 vCPUs (AMD EPYC).", "r²SCAN single point with band energies (22 atoms, 192 k-points, bands at 152 k-points, spin-polarised): 5.3 min on 16 vCPUs (Intel Xeon).", "r²SCAN single point with density of states (22 atoms, 36 k-points, 288-point k-mesh for the density of states, spin-polarised): 42 s on 16 vCPUs (AMD EPYC).", "r²SCAN+SOC single point with density of states (22 atoms, 36 k-points, 288-point k-mesh for the density of states): 1.7 min on 16 vCPUs (AMD EPYC).", "Together these used 8.2 vCPU-hours."]}}